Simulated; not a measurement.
{"formula": "Cs2CeAg2Se4", "space_group": "C2/m", "property": "Bader charges", "method": {"name": "r²SCAN+rVV10, with Bader's analysis of the density", "program": "our DFT code", "known_error": "In our tests on over 100 crystals, our DFT code's and VASP's mean charges of an element differed by 0.01 e in the median, and by about 0.3 e at most, in perchlorates, where our DFT code's match a calculation with all the electrons."}, "notes": ["Sites are numbered by element in the order of the structure's list, and are given only where an element's atoms differ by 0.05 e or more.", "A Bader charge is not an oxidation state: in a salt it's usually smaller, and in an alloy it also counts how the atoms share the space.", "Our own script averages the atoms' charges, and gives any maximum of the density on a bond between two like atoms of a non-metal or metalloid to those atoms.", "The remaining notes are on the crystal's structure and ground state.", "r²SCAN leaves the 4f electron of trivalent Ce at the Fermi level, which can make an insulator a metal. A partly filled 4f shell has several states in r²SCAN, and a calculation can end in one that is up to 0.1 eV per atom above the lowest.", "r²SCAN+rVV10 puts Cu's and Ag's filled d levels too high, so such a compound's gap is typically 0.6 to 1.1 eV too narrow, and can close."], "caution": "The crystal's structure or ground state is in some doubt; see the notes after the results.", "structure": {"cell": {"a": 15.595, "b": 4.309, "c": 8.402, "beta": 108.58}, "sites": [["Cs", "4i", 0.1358, 0, 0.5674], ["Ag", "4i", 0.319, 0, 0.0174], ["Ce", "2a", 0, 0, 0], ["Se", "4i", 0.1903, 0, 0.1785], ["Se", "4i", 0.4871, 0, 0.2244]], "relaxed_in": "r²SCAN+rVV10", "starting_structure": "a calculated one from the Alexandria database"}, "values": {"mean_charges_e": {"Cs": 0.77, "Ag": 0.23, "Ce": 1.85, "Se": -0.96}, "charges_of_unlike_sites_e": {"Se1": -0.89, "Se2": -1.04}, "mean_basin_volumes_Å3": {"Cs": 36.8, "Ag": 20.5, "Ce": 19.6, "Se": 33.3}}, "ground_state": {"method": "r²SCAN+rVV10", "program": "our DFT code", "energy_above_hull_meV_per_atom": 0, "magnetic_order": "none"}, "notes_on_the_results": {"notes": ["The remaining notes are on the crystal's structure and ground state.", "Its Ce comes out tetravalent, with no moment, which is doubtful in a compound without N, O, F or Cl: in our tests Ce was trivalent in all 30 such compounds that had a gap and a measured structure, though most of their formulas ask for that. So the real crystal, if it exists, may have moments on Ce, and then a narrower gap or none, whatever the method's usual error."]}, "run_times": {"this_property": ["Our DFT code, r²SCAN+rVV10 single point with Bader charges (9 atoms, 144 k-points): 77 s on 4 vCPUs (Intel Xeon)."]}}